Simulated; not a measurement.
{"formula": "Ba4RhO", "space_group": "P2/m", "property": "Bader charges", "method": {"name": "r²SCAN+rVV10, with Bader's analysis of the density", "program": "our DFT code", "known_error": "In our tests on over 100 crystals, our DFT code's and VASP's mean charges of an element differed by 0.01 e in the median, and by about 0.3 e at most, in perchlorates, where our DFT code's match a calculation with all the electrons."}, "notes": ["Sites are numbered by element in the order of the structure's list, and are given only where an element's atoms differ by 0.05 e or more.", "A Bader charge is not an oxidation state: in a salt it's usually smaller, and in an alloy it also counts how the atoms share the space.", "Our own script averages the atoms' charges, and gives any maximum of the density on a bond between two like atoms of a non-metal or metalloid to those atoms.", "Electrons between the atoms, as in an electride, count as an atom's unless the density has a maximum there."], "structure": {"cell": {"a": 7.406, "b": 4.24, "c": 7.269, "beta": 95.11}, "sites": [["Ba", "2m", 0.2002, 0, 0.3617], ["Ba", "2n", 0.2194, 0.5, 0.8208], ["Rh", "1a", 0, 0, 0], ["O", "1f", 0, 0.5, 0.5]], "relaxed_in": "r²SCAN+rVV10", "starting_structure": "a calculated one from the Alexandria database"}, "values": {"mean_charges_e": {"Ba": 0.81, "Rh": -1.79, "O": -1.47}, "charges_of_unlike_sites_e": {"Ba1": 0.84, "Ba2": 0.79}, "mean_basin_volumes_Å3": {"Ba": 42.5, "Rh": 39.8, "O": 17.7}}, "ground_state": {"method": "r²SCAN+rVV10", "program": "our DFT code", "energy_above_hull_meV_per_atom": 67, "magnetic_order": "none"}, "run_times": {"this_property": ["Our DFT code, r²SCAN+rVV10 single point with Bader charges (6 atoms, 400 k-points): 11 s on 16 vCPUs (AMD EPYC)."]}}